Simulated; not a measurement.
{"formula": "MnZrTaO6", "space_group": "P4_2nm", "property": "electric field gradients and quadrupole couplings", "method": {"name": "r²SCAN+U (U = 1.7 eV on Mn)", "program": "dft", "known_error": "In our tests on 74 crystals, none a known magnet or with a U, 83 quadrupole couplings lay typically 10% from the measured ones, but small ones can be far off, and in four salts with nearly degenerate d orbitals Fe's Mössbauer splittings were mostly 1.6 to 3 times too large."}, "notes": ["The gradients are for atoms at rest. Vzz is the tensor's principal value of largest size. A coupling is the size of eQVzz/h, for the isotope's tabulated quadrupole moment Q (Stone, IAEA, INDC(NDS)-0833, 2021). A site's number counts its element's sites in the structure's order.", "Spin–orbit coupling is left out, which can move the gradients at and beside Ta. In our tests it moved some heavy elements' by next to nothing, and Bi's in Bi₂Se₃ by over half.", "The gradients are those of the magnetic state, whose order, uneven filling of the orbitals or slight distortion can give a site a gradient or an asymmetry that the structure's symmetry forbids. Where it makes a site's atoms differ, the largest is given. An NQR line leaves out the hyperfine field of that order, which would split it.", "The remaining notes are on the crystal's structure and ground state.", "In our tests on oxides, the gap in r²SCAN with a U missed measured ones by 0.5 eV on average, and was about as often too wide as too narrow.", "r²SCAN+U can choose the wrong magnetic order, or give one to a crystal that really has none."], "caution": "Some of these results are doubtful; see the notes after them.", "structure": {"cell": {"a": 4.794, "c": 9.219}, "sites": [["Mn", "2a", 0, 0, 0], ["Zr", "2a", 0, 0, 0.3329], ["Ta", "2a", 0, 0, 0.6657], ["O", "4c", 0.1867, 0.1867, 0.8375], ["O", "4c", 0.19, 0.19, 0.5112], ["O", "4c", 0.1999, 0.1999, 0.1616]], "relaxed_in": "r²SCAN+U (U = 1.7 eV on Mn)", "starting_structure": "a calculated one from the Alexandria database"}, "values": {"sites": {"Mn": {"Vzz_1e21_V_per_m2": -9.15, "asymmetry": 0.27, "Vzz_axis": "at right angles to c (towards a neighbouring O)", "isotope": "55Mn", "quadrupole_coupling_size_MHz": 73.0, "highest_NQR_line_MHz": 21.6}, "Zr": {"Vzz_1e21_V_per_m2": -7.78, "asymmetry": 0.21, "isotope": "91Zr", "quadrupole_coupling_size_MHz": 33.1, "highest_NQR_line_MHz": 9.84}, "Ta": {"Vzz_1e21_V_per_m2": -26.5, "asymmetry": 0.4, "isotope": "181Ta", "quadrupole_coupling_size_MHz": 2028, "highest_NQR_line_MHz": 428}, "O1": {"Vzz_1e21_V_per_m2": 4.95, "asymmetry": 0.37, "isotope": "17O", "quadrupole_coupling_size_MHz": 3.07, "highest_NQR_line_MHz": 0.897}, "O2": {"Vzz_1e21_V_per_m2": 2.05, "asymmetry": 0.84, "isotope": "17O", "quadrupole_coupling_size_MHz": 1.27, "highest_NQR_line_MHz": 0.344}, "O3": {"Vzz_1e21_V_per_m2": 5.67, "asymmetry": 0.42, "isotope": "17O", "quadrupole_coupling_size_MHz": 3.51, "highest_NQR_line_MHz": 1.02}}}, "ground_state": {"method": "r²SCAN+U", "program": "dft", "energy_above_hull_meV_per_atom": 46, "magnetic_order": "antiferromagnetic"}, "notes_on_the_results": {"notes": ["By Löwdin's projections, Mn's d orbitals hold 4.98 electrons, and dxy + dx²−y² − (dxz + dyz)/2 − dz² is −0.45, with z along the axis of Vzz. These counts move charge from anions to cations, so they compare only between sites with like neighbours, and to about 0.03 electron. A positive imbalance makes Vzz more positive, but uneven p orbitals, which aren't counted, often outweigh it.", "Where the asymmetry is near 1, Vzz's sign and axis say little.", "The remaining notes are on the crystal's structure and ground state.", "The electrons with a U may settle in several states, and this is the lowest that a search found in this cell."]}, "run_times": {"this_property": ["r²SCAN+U single point with electric field gradients (36 atoms, 96 k-points, spin-polarised): 2.5 min on 16 vCPUs (AMD EPYC).", "r²SCAN+U single point (36 atoms, 96 k-points, spin-polarised): 2.1 min on 16 vCPUs (AMD EPYC).", "Together these used 74 vCPU-minutes."]}}